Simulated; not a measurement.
{"formula": "FePd5Al2", "space_group": "Pbam", "property": "magnetic ground state among collinear orders", "method": {"name": "r²SCAN", "program": "dft", "known_error": "On metals of V to Ni other than oxides and halides in our tests, it told rightly whether a magnet has a net moment or is an antiferromagnet in 82 of 96, made strong magnets' net moments 14% too large on average, and gave moments to 13 of 22 that have no magnetic order. Its competing phases and elements may have used any of our builds. Put on one zero, their energies agreed within 0.13 meV per atom in nine of ten, but about one magnetic run in fifty ended in another state."}, "notes": ["The moments are spins alone, and a site's is that within a sphere whose radius is about 0.4 of its atom's shortest bond.", "A label such as Pd1 counts that element's sites, in the structure's order.", "Moments that are too large can reverse the polarisation's sign, as they do in iron.", "r²SCAN puts the magnetic metals Cr, Fe and Co too low in energy beside many of their compounds, so one that has been made can seem unstable, most of all where that element is among its competing phases.", "In our tests r²SCAN made most magnetic metals' net moments too large, a few by over half. A weak moment can be several times too large, and even a large one may not be real."], "caution": "Some of these results are doubtful; see the notes after them.", "structure": {"cell": {"a": 5.38, "b": 10.604, "c": 4.001}, "sites": [["Fe", "2a", 0, 0, 0], ["Pd", "2c", 0, 0.5, 0], ["Pd", "4g", 0.0806, 0.2366, 0], ["Pd", "4h", 0.1976, 0.8897, 0.5], ["Al", "4h", 0.1802, 0.6382, 0.5]], "relaxed_in": "r²SCAN", "starting_structure": "a calculated one from the Alexandria database"}, "values": {"magnetic_order": "ferromagnetic", "kind_of_order_is_decided_in_this_method": true, "net_moment_μB_per_formula_unit": 3.68, "magnetisation_T": 0.38, "site_moments_μB": {"Fe": 3.33, "Pd1": 0.09, "Pd2": 0.08, "Pd3": 0.13}, "spin_polarisation_at_fermi_level_percent": -47, "list_of_orders": [{"order": "parallel spins", "energy_meV_per_magnetic_atom": 0}, {"order": "spins opposed in none of the Fe–Fe pairs at 4.00 Å, none at 5.38 Å and half at 5.95 Å", "energy_meV_per_magnetic_atom": 12.3}, {"order": "spins opposed in none of the Fe–Fe pairs at 4.00 Å, all at 5.38 Å and half at 5.95 Å", "energy_meV_per_magnetic_atom": 15.6}, {"order": "spins opposed in none of the Fe–Fe pairs at 4.00 Å, none at 5.38 Å and all at 5.95 Å", "energy_meV_per_magnetic_atom": 30}, {"order": "spins opposed in all of the Fe–Fe pairs at 4.00 Å, all at 5.38 Å and half at 5.95 Å", "energy_meV_per_magnetic_atom": 54}]}, "ground_state": {"method": "r²SCAN", "program": "dft", "energy_above_hull_meV_per_atom": 46}, "notes_on_the_results": {"notes": ["By their coarse meshes of k-points, the list's energies can be several meV off.", "The polarisation is averaged over about 0.1 eV, and is negative since it favours the minority spin.", "This is the lowest state found from nine collinear starts. The list's distances and energies, per Fe, are from rougher runs with fewer k-points, on the structure relaxed from parallel spins. With the two compared states relaxed and with the full k-points, the best other state of short period (spins opposed in none of the pairs at 4.00 Å, none at 5.38 Å and all at 5.95 Å) lies 31 meV per Fe higher. An order that turns over less often, as with two layers up and two down, or unevenly, as with one spin in four, lies closer to parallel spins, at +12.6 meV per Fe with the full k-points, but isn't counted as the best other state. At least one more order whose period is longer than the shortest in its direction lies closer too, and isn't counted either. The list leaves out further states, from +77 up."]}}